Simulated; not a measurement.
{"formula": "Mn7Pd9", "space_group": "I4/mmm", "property": "electric field gradients and quadrupole couplings", "method": {"name": "r²SCAN", "program": "dft", "known_error": "In our tests on 74 crystals, none a known magnet or with a U, 83 quadrupole couplings lay typically 10% from the measured ones, but small ones can be far off, and in four salts with nearly degenerate d orbitals Fe's Mössbauer splittings were mostly 1.6 to 3 times too large."}, "notes": ["The gradients are for atoms at rest. Vzz is the tensor's principal value of largest size. A coupling is the size of eQVzz/h, for the isotope's tabulated quadrupole moment Q (Stone, IAEA, INDC(NDS)-0833, 2021). A site's number counts its element's sites in the structure's order.", "The gradients are those of the magnetic state, whose order, uneven filling of the orbitals or slight distortion can give a site a gradient or an asymmetry that the structure's symmetry forbids. Where it makes a site's atoms differ, the largest is given. An NQR line leaves out the hyperfine field of that order, which would split it.", "The remaining notes are on the crystal's structure and ground state.", "r²SCAN can give a metal moments that are too large, or that the real one lacks, and can choose the wrong order.", "r²SCAN's large moments on Mn made several metals' volumes over 5% too large in our tests."], "caution": "Some of these results are doubtful; see the notes after them.", "values": {"sites": {"Mn1": {"Vzz_1e21_V_per_m2": -1.19, "asymmetry": 0.0, "Vzz_axis": "along c", "isotope": "55Mn", "quadrupole_coupling_size_MHz": 9.52, "highest_NQR_line_MHz": 2.86}, "Mn2": {"Vzz_1e21_V_per_m2": 2.98, "asymmetry": 0.33, "Vzz_axis": "at right angles to c", "isotope": "55Mn", "quadrupole_coupling_size_MHz": 23.8, "highest_NQR_line_MHz": 6.99}, "Mn3": {"Vzz_1e21_V_per_m2": 1.4, "asymmetry": 0.6, "Vzz_axis": "at right angles to c (towards a neighbouring Mn)", "isotope": "55Mn", "quadrupole_coupling_size_MHz": 11.2, "highest_NQR_line_MHz": 3.15}, "Pd1": {"Vzz_1e21_V_per_m2": null}, "Pd2": {"Vzz_1e21_V_per_m2": null}}}, "structure": {"cell": {"a": 8.02, "c": 7.348}, "sites": [["Mn", "2a", 0, 0, 0], ["Mn", "4c", 0, 0.5, 0], ["Mn", "8h", 0.2588, 0.2588, 0], ["Pd", "2b", 0, 0, 0.5], ["Pd", "16n", 0, 0.2517, 0.24]], "relaxed_in": "r²SCAN", "starting_structure": "a calculated one from the Materials Cloud three-dimensional crystals database, as copied in the data set Massive Atomic Diversity"}, "ground_state": {"method": "r²SCAN", "program": "dft", "energy_above_hull_meV_per_atom": 0, "magnetic_order": "ferrimagnetic"}, "notes_on_the_results": {"notes": ["In 10²¹ V/m², Vzz comes out as −3.92 (asymmetry 0.00) at Pd1 and +4.77 (asymmetry 0.51) at Pd2. That isn't given as a value, since it's what is left of large parts that cancel, on which our codes have disagreed.", "By Löwdin's projections, Mn1's d orbitals hold 5.42 electrons, and dxy + dx²−y² − (dxz + dyz)/2 − dz² is −0.01, with z along the axis of Vzz; Mn2's d orbitals hold 5.44 electrons, and dxy + dx²−y² − (dxz + dyz)/2 − dz² is +0.05, with z along the axis of Vzz; Mn3's d orbitals hold 5.44 electrons, and dxy + dx²−y² − (dxz + dyz)/2 − dz² is +0.02, with z along the axis of Vzz. These counts move charge from anions to cations, so they compare only between sites with like neighbours, and to about 0.03 electron. A positive imbalance makes Vzz more positive, but uneven p orbitals, which aren't counted, often outweigh it."]}, "run_times": {"this_property": ["r²SCAN single point with electric field gradients, 2 runs (16 atoms, spin-polarised): 29 s (360 k-points) and 75 s (768 k-points) on 16 vCPUs.", "r²SCAN single point (16 atoms, 360 k-points, spin-polarised): 37 s on 16 vCPUs (AMD EPYC).", "Together these used 38 vCPU-minutes."]}}